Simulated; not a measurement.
{"formula": "IO3", "space_group": "P-1", "property": "band gap", "method": {"name": "HSE06, without phonons or spin–orbit coupling, but for the values that name the coupling", "program": "dft", "known_error": "In our tests on 150 semiconductors to which it gave 1 to 4 eV, HSE06 missed the measured gap by 0.3 eV on average, and was up to about 1 eV too narrow in ionic ones."}, "notes": ["HSE06's band edges were sought on its k-mesh, at points where the ground state's bands lie at or near their edges, and where its own levels pointed to a narrower gap. So a place that symmetry doesn't fix is usually taken from those bands, and is only rough.", "The change that spin–orbit coupling makes to the gap is from HSE06 made self-consistent with it.", "Coordinates of k are in the reciprocal axes of the conventional cell."], "structure": {"cell": {"a": 4.98, "b": 6.718, "c": 6.768, "alpha": 97.29, "beta": 96.67, "gamma": 104.88}, "sites": [["I", "2i", 0.0033, 0.1704, 0.1711], ["I", "2i", 0.2065, 0.3431, 0.7214], ["O", "2i", 0.1529, 0.6947, 0.3541], ["O", "2i", 0.2049, 0.0445, 0.6996], ["O", "2i", 0.2123, 0.366, 0.0195], ["O", "2i", 0.2238, 0.9817, 0.0853], ["O", "2i", 0.2569, 0.6869, 0.7997], ["O", "2i", 0.2658, 0.2901, 0.3931]], "relaxed_in": "r²SCAN+rVV10", "starting_structure": "a calculated one from the Materials Project"}, "values": {"band_gap_eV": 3.47, "gap_type": "indirect", "valence_top_at": "near k = (0.34, 0.27, −0.24)", "conduction_bottom_at": "near k = (0, 0.4, 0.4)", "least_direct_gap_eV": 3.5, "least_direct_gap_at": "near k = (0, 0.4, 0.4)", "band_gap_with_spin_orbit_eV": 3.46, "gap_type_with_spin_orbit": "indirect, but nearly direct", "least_direct_gap_with_spin_orbit_eV": 3.49}, "ground_state": {"method": "r²SCAN+rVV10", "program": "dft", "energy_above_hull_meV_per_atom": 113, "band_gap_eV": 2.5, "band_gap_with_spin_orbit_eV": 2.49, "magnetic_order": "none"}, "run_times": {"this_property": ["HSE06 single point with band energies, 2 runs (16 atoms): 16 s (24 k-points, bands at 2 k-points) and 38 s (48 k-points, bands at 9 k-points) on 16 vCPUs (AMD EPYC).", "HSE06+SOC single point with band energies (16 atoms, 24 k-points, bands at 2 k-points): 2.6 min on 16 vCPUs (AMD EPYC).", "Together these used 55 vCPU-minutes."]}}